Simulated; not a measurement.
{"formula": "TiV2Mo5", "space_group": "I4/mmm", "property": "orbital make-up of the electronic states", "method": {"name": "r²SCAN, with Löwdin's projections of the states", "program": "our DFT code", "known_error": "In our tests on 61 crystals, our DFT code and VASP agreed within 0.05 eV on a centre and 1 point on a share nine times in ten, but another choice of orbitals often changes a share by 10 to 60% of itself, and typically moves a centre by 0.1 eV, or by 0.3 for an early metal's d and 0.7 for a metal's p."}, "notes": ["Our DFT code projects the states on free atoms' orbitals, made orthogonal by Löwdin's method, and our own script averages over energy, so counts and shares are approximate.", "A shell's centre is the mean energy of the middle 80% of its filled states, over all its element's atoms, and its marks are the means around their 10% and 90% points. Its count includes its share of the bonds, so a formally empty shell has one too.", "Energies are from the Fermi level, and states are counted down to −17 eV. A shell may have gaps between its marks, so its centre is a mean and needn't be a level. Weight in a distant band can pull a mark far out, and the centre too.", "Densities of states are of both spins, and are converged to about 5%, except beside narrow peaks and in dips. Those at the Fermi level are averaged over about 0.1 eV, so beside a steep edge they take in its tail.", "The rest of the states lies in shells that aren't named, such as most elements' outer s, or in no orbital, as between the atoms. Most metals' empty p shells aren't projected on, so their neighbours' counts and shares take in part of that weight."], "structure": {"cell": {"a": 6.203, "c": 6.207}, "sites": [["Ti", "2a", 0, 0, 0], ["V", "4c", 0, 0.5, 0], ["Mo", "2b", 0, 0, 0.5], ["Mo", "8f", 0.25, 0.25, 0.25]], "relaxed_in": "r²SCAN", "starting_structure": "a calculated one from the Alexandria database"}, "values": {"filled_shells": {"Ti 3d": {"electrons_per_atom": 2.9, "centre_eV": -1.57, "lower_mark_eV": -3.6, "upper_mark_eV": -0.3}, "V 3d": {"electrons_per_atom": 3.8, "centre_eV": -1.54, "lower_mark_eV": -3.4, "upper_mark_eV": -0.3}, "Mo 4d": {"electrons_per_atom": 5.3, "centre_eV": -2.22, "lower_mark_eV": -3.9, "upper_mark_eV": -0.6}}, "states_at_the_fermi_level_per_eV_per_atom": 0.71, "mean_states_per_eV_per_atom_in_ranges_from_the_fermi_level": {"−1.5 to 0 eV": 1.29, "−0.3 to 0 eV": 1.07, "0 to 0.3 eV": 0.58, "0 to 1.5 eV": 0.59}, "shares_at_the_fermi_level_percent": {"Mo 4d": 45, "V 3d": 24, "Ti 3d": 12, "the rest": 18}, "states_at_the_fermi_level_per_eV_per_atom_of_its_element": {"Ti 3d": 0.69, "V 3d": 0.68, "Mo 4d": 0.51}}, "ground_state": {"method": "r²SCAN", "program": "our DFT code", "energy_above_hull_meV_per_atom": 45, "magnetic_order": "none"}, "notes_on_the_results": {"notes": ["Within 1.5 eV of the Fermi level the density of states, per eV and atom and averaged over about 0.1 eV, is highest (1.56) at −0.55 eV. It stays above half of that from −2.53 to −0.03 eV, which reaches beyond those 1.5 eV. Within 1.5 eV of the Fermi level it is lowest (0.44) at +0.45 eV."]}, "run_times": {"this_property": ["Our DFT code, r²SCAN single point with density of states (8 atoms, 8×8×8 k-mesh, 15×15×15 k-mesh for the density of states): 11 s on 16 vCPUs (AMD EPYC)."]}}